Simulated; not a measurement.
{"material": "amorphous Sn₆₅Ge₂₈In₇ oxide", "family": "amorphous oxide semiconductors", "design": {"base": "Sn", "second": "In", "second_percent": 7, "third": "Ge", "third_percent": 28, "fourth": null, "fourth_percent": 0}, "nominal_atomic_percent": {"Ge": 9.44, "In": 2.36, "O": 66.27, "Sn": 21.92}, "method": "The learned potential PET-MAD-S 1.6 cooled 6 melts of about 100 atoms (starting temperature 3200 to 3900 K) at 71 to 230 K/ps, with its pressure corrected to DFT's, to 45% of their starting temperature, and then to 300 K in a few ps. r²SCAN+rVV10 then relaxed each glass's atoms and volume at 0 K. Springs kept the hot anions from pairing. So fast a quench leaves more disorder than a real glass has, and the composition may really crystallise or unmix. VASP then calculated the cells in r²SCAN+rVV10 at one k-point, without spin. A cell counts as relaxed if no force is over 0.15 eV/Å. A learned potential proposes how the ions follow a strain or a field, and directions in which it slides are pinned. That can leave one cell's modulus a fifth too high. The moduli are Voigt's averages, an upper bound. Neighbours are counted within 1.32 times the cation's usual distance to its three nearest anions, and their means are over the cations. The mean bond length averages each kind of bond's median. The formation energy is from the elements' crystals and molecules, whose runs had their own cutoff and k-meshes, with no correction. The electrons' responses are plain r²SCAN's. ε∞ is from our DFT code, by perturbation theory on a 3×3×3 mesh, with the cells as VASP had relaxed them. The ions' part of κ is VASP's, with Born charges from a finite field at one k-point. The spectrum is VASP's, of independent electrons on a 3×3×3 mesh, with the empty bands raised by HSE06's shift. Tauc's line is fitted where α is 30,000 to 200,000 per cm, and no gap is given where it ends well below the cells' lowest transitions. The index is at 633 nm, from our DFT code's ε∞, with that spectrum's dispersion.", "check_against_measurements": {"summary": "Against measurements on dense films and bulk glasses of oxides and oxynitrides, this method's mean error, and its root-mean-square error in a change, were: density 1% low and 5% (45 cases); Young's modulus 18% low and 21% (29 cases); index 1% high and 3% (34 cases); dielectric constant κ 3% low and 37% (76 cases); Tauc gap 13% low and 23% (31 cases, and 1 with no value). Over amorphous materials of all sorts, they were 1% high and 2% for 50 bond lengths, and 1% high and 13% for 53 coordination numbers. No formation energy or thermal conductivity was compared. Those cases had ε∞ from VASP's finite field at one k-point, so the index and κ with our DFT code's ε∞ haven't been compared with measurements.", "properties": {"density": {"bar": "met", "least_change_taken_as_resolved": "12%"}, "Young's modulus": {"bar": "missed, with an error in a change of 21% (23% among films), against a bar of 11% and 64% for predicting no change", "least_change_taken_as_resolved": "26%"}, "refractive index": {"bar": "missed, with an error in a change of 4.1% among films, against a bar of 3.5% and 19% for predicting no change", "least_change_taken_as_resolved": "7%"}, "dielectric constant κ": {"bar": "missed, with an error in a change of 37% (45% among films), against a bar of 15% and 90% for predicting no change", "least_change_taken_as_resolved": "57%"}, "mean bond length": {"bar": "missed, with an error in a change of 2.7% among films, against a bar of 2% and 22% for predicting no change", "least_change_taken_as_resolved": "4%"}, "mean coordination number": {"bar": "missed, with an error in a change of 13% (15% among films), against a bar of 10% and 69% for predicting no change", "least_change_taken_as_resolved": "17%"}}}, "density_g_per_cm3": {"mean": 6.023, "standard_error": 0.051, "cells": 6}, "youngs_modulus_gpa": {"mean": 106.919, "standard_error": 4.196, "cells": 6}, "refractive_index": {"mean": 2.072, "standard_error": 0.007, "cells": 4}, "static_dielectric_constant": {"mean": 15.194, "standard_error": 0.752, "cells": 4}, "tauc_gap_ev": {"mean": 2.389, "standard_error": 0.029, "cells": 4}, "mean_coordination": {"mean": 5.483, "standard_error": 0.039, "cells": 6}, "mean_bond_length_angstrom": {"mean": 2.014, "standard_error": 0.004, "cells": 6}, "formation_energy_ev_per_atom": {"mean": -1.713, "standard_error": 0.005, "cells": 6}, "reuss_lower_bound_on_youngs_modulus_gpa": 92.325, "neighbours": {"Ge": {"O": {"number": 4.404, "median_distance_angstrom": 1.788}}, "In": {"O": {"number": 6.143, "median_distance_angstrom": 2.177}}, "O": {"Ge": {"number": 0.629, "median_distance_angstrom": 1.788}, "In": {"number": 0.216, "median_distance_angstrom": 2.177}, "Sn": {"number": 1.945, "median_distance_angstrom": 2.07}}, "Sn": {"O": {"number": 5.879, "median_distance_angstrom": 2.07}}}, "spectrum": {"note": "Near and below the gap it includes the defect states that so fast a quench leaves.", "photon_energy_ev": [1.4, 1.9, 2.4, 2.9, 3.4, 3.9, 4.4, 4.9, 5.4], "epsilon_2": [0.0, 0.0, 0.044, 0.167, 0.392, 0.757, 0.936, 1.197, 1.451]}, "notes_on_the_results": {"remarks": ["1 of the 6 melts showed Bragg peaks at first, and ended amorphous only when cooled again, faster.", "HSE06's highest filled and lowest empty levels at Γ, which may be a defect's, lie 2.28, 2.31, 2.27, 2.28 eV apart in the cells. It puts the six levels on each side of the gap 1.14 eV further apart, on average, than r²SCAN does.", "Tauc's line is fitted to the cells' mean r²SCAN spectrum of independent electrons, raised by that much, where α is 30,000 to 200,000 cm⁻¹. α first reaches 10,000 cm⁻¹ at 2.85 eV and 100,000 cm⁻¹ at 4.50 eV.", "The cells' own indices are 2.064, 2.069, 2.063, 2.091, and those cells' mean density is 6.080 g/cm³."]}, "run_times": ["r²SCAN response to a field in our DFT code, 4 runs (98 to 103 atoms): 29 to 34 s each on one H100."]}